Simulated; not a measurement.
{"subject": "A step of wet etching: the Si–Si bond of Si(OH)₃–SiH₃, attacked in water by HF, with 2 further water molecules", "context": "The cluster is a free molecule that stands for one site of silicon, with no lattice to hold it. The etchant is met in dilute HF. Clusters and etchants are crossed systematically, so this needn't be a workable etch, and one step's rate isn't a film's etch rate.", "cluster_smiles": "O[Si:1](O)(O)[SiH3:2]", "etchant_smiles": "[FH:3]", "numbered_atoms": "1 is the centre, 2 leaves it, and 3 or an atom like it attacks. Protons on N, O, S and halogens are free to move, so the names are of the starting forms.", "total_charge": 0, "method": {"search": "A learned potential (OrbMol-v2), with a correction for the solvent that we fitted to DFT, searched at random for the complexes, intermediates and saddles, with protons passing directly or by way of the other molecules. It kept only paths on which the named etchant breaks the named bond, though a water may bind the centre too, and which leave the cluster's other bonds whole. So an attack by another of the molecules, on another bond or on a capping group may be faster. Most of that search ran on a quicker network that we taught to copy the potential, which then refined the lowest. All structures are closed shells, so no path by way of radicals, or of the solid's own electrons and holes, was searched.", "structures_and_vibrations": "B3LYP-D4 in PySCF, in a C-PCM continuum of water with SMD's radii (but at least 2 Å for metals), then converged the lowest candidates, followed each saddle downhill to both its ends by relaxations in short steps, and gave the vibrations, by differences of its forces. Its basis is def2-SVP on H to F, and def2-TZVP on heavier atoms without the main groups' f functions, with diffuse functions on N, chalcogens and halogens. Every structure, vibration and energy here is from DFT or beyond. ", "energies": "Final energies are single points by PySCF, in the def2-TZVPD basis with density fitting, in SMD's continuum of water at 25 °C, with SMD18's radii for Br and I and at least 2 Å for each metal. Elements past Kr have def2's scalar-relativistic core potentials, and there is no other relativity, no spin–orbit coupling and no counterpoise correction. The second continuum is C-PCM, with 1.2 times the van der Waals radii (1.32 Å for H, and at least 2.4 Å for metals) and no surface tensions. The values in a vacuum are on the same structures. There most ions with two or more negative charges don't bind their last electrons, which only the basis holds in. CCSD(T) is a composite estimate of its basis limit in a vacuum, with ωB97M-V's solvation energy added: Hartree–Fock in quadruple zeta, MP2's correlation extrapolated from triple and quadruple zeta (both by PySCF), and Psi4's DLPNO-CCSD(T) less its local MP2 in triple zeta, with its normal cut-offs, but for a tight one on pairs and looser ones on triples. The bases are jun-cc-pV(n+d)Z for H, B to F and Al to Cl, cc-pwCVnZ for the d block, and aug-cc-pwCVnZ less its highest diffuse shell for the heavier p block, with core potentials from Cu on. The d block's outer cores and the heavier p block's d shells are correlated, and other cores are frozen. On 14 small reactions of ours, the local approximation was 0.014 eV (0.6% of their mean size) from canonical CCSD(T) on average, and at most 0.04 eV (3%), and bound every complex a little too weakly.", "charges_and_bond_orders": "Charges, Wiberg's bond orders (both in intrinsic atomic orbitals) and frontier levels are ωB97M-V's in SMD. Atoms are numbered by their lines in that point's own structure, and angles are in degrees.", "free_energies": "A free energy adds to each method's energy the zero-point and thermal terms of a rigid rotor and harmonic oscillator, with Grimme's free-rotor entropy for soft modes, at 1 mol/L. Each state is the lowest arrangement that was found for it, with no symmetry number or entropy of conformers, so values are for one bond. Changes of conformer and of hydrogen bonds, the moves of protons away from an intermediate's centre or within the reactants' and products' complexes, and a metal's uptake of water are all taken to be fast.", "barriers_and_rates": "The barrier is the largest rise in free energy along the path, from the separate reactants, their complex, or any intermediate that is reached before that rise's top. B3LYP-D4, with estimated thermal terms, judges which minima off the path are so reached. But where such a minimum seemed deep enough to raise the barrier, and its way in lay within about 30 kJ/mol of that top, ωB97M-V at 25 °C settles it for all methods. Every method's barrier is along the path that is lowest by ωB97M-V, which needn't be its own lowest. Rates are Eyring's, with no tunnelling or recrossing. The continuum is that of pure water at 25 °C at every temperature, which is a rough stand-in for a hot or concentrated bath, and its own entropy is counted in the energy. Bringing molecules together costs a gas's entropy here, so a barrier from the separate reactants probably grows too fast with temperature, by roughly 15 kJ/mol in 100 K, and these rates give no reliable activation energy."}, "known_errors": "These calculations missed their check against measurements, in every method. On 31 measured rates of molecules in water, ωB97M-V's barriers are 13 kJ/mol (17%) off on average, which is over a hundredfold in rate. It orders 49 of 53 clearly different pairs of molecules' rates rightly, but its differences are about as far off as the measured ones are large. Against 19 etch rates of Si, Ge and their compounds, each taken as one site's barrier, it's 27 kJ/mol (30%) off, and orders only 16 of 21 clear pairs rightly, so it doesn't predict selectivities. Its 22 activation energies are 30 kJ/mol (51%) too low on average. No molecule tested an oxidation, fluoride's attack on Si, or any bond of Si or Ge but Si–O, and nothing tested HfO₂, ZrO₂, a low-k film or any III–V compound but AlN. For Si–Si and Si–H bonds, ωB97M-V's barriers are 4 kJ/mol (5%) off on average against five etch rates of silicon, in baths with no oxidant. In our own tests, three new searches in place of the one, with an earlier and less thorough way of following them up, moved 102 barriers by 4 kJ/mol (6%) on average, 13 of them by over 10, and by at most 26. Converging and vibrating the structures again in a triple-zeta basis on every atom moved 21 smaller cases' barriers by 1.2 kJ/mol (1.4%) on average, and by at most 4. The forces leave out the grid's response. Adding it, on a finer grid, moved 34 structures' free energies by 0.3 kJ/mol on average (0.4% of a typical barrier), and by at most 3.", "separate_reactants": {"about": "The zero of every level is the cluster alone at 1 mol/L, and the etchant together with its waters at 1 mol/L, each in the continuum.", "cluster": {"centre": "Si2", "centre's_charge": 1.56, "centre's_neighbours": [{"atoms": "Si2–Si5", "group": "SiH₃, which leaves", "length_ang": 2.341, "bond_order": 0.9, "charge": 0.3}, {"atoms": "Si2–O1", "group": "OH", "length_ang": 1.649, "bond_order": 0.74, "charge": -0.91, "hydrogen_bonds_accepted": 0, "angle_from_the_leaving_atom": 114}, {"atoms": "Si2–O3", "group": "OH", "length_ang": 1.648, "bond_order": 0.76, "charge": -0.91, "hydrogen_bonds_accepted": 0, "angle_from_the_leaving_atom": 105}, {"atoms": "Si2–O4", "group": "OH", "length_ang": 1.649, "bond_order": 0.74, "charge": -0.91, "hydrogen_bonds_accepted": 0, "angle_from_the_leaving_atom": 114}], "highest_filled_eV": -10.131, "lowest_empty_eV": 0.69}, "etchant_with_its_waters": {"molecules": "HF + 2 H₂O", "highest_filled_eV": -11.916}}, "mechanism": "associative: the centre takes a new group, and the bond breaks afterwards", "lowest_path_found": [{"point": "the reactants' complex", "molecules": "Si₂H₆O₃ + HF + 2 H₂O", "free_energy_at_25_C_kJ_per_mol": {"ωB97M-V": 20.5, "PBE0-D3(BJ)": 14.8, "r²SCAN-D4": 12.8, "LC-ωPBE-D3(BJ)": 20.9, "CCSD(T)": 24.3, "ωB97M-V in C-PCM": 23.0}, "energy_without_thermal_terms_by_ωB97M-V_kJ_per_mol": -33.5, "centre": "Si2", "centre's_charge": 1.56, "centre's_neighbours": [{"atoms": "Si2–Si5", "group": "SiH₃, which leaves", "length_ang": 2.343, "bond_order": 0.9, "charge": 0.29}, {"atoms": "Si2–O1", "group": "OH", "length_ang": 1.66, "bond_order": 0.72, "charge": -0.88, "hydrogen_bonds_accepted": 1, "angle_from_the_leaving_atom": 105}, {"atoms": "Si2–O3", "group": "OH", "length_ang": 1.648, "bond_order": 0.75, "charge": -0.91, "hydrogen_bonds_accepted": 0, "angle_from_the_leaving_atom": 113}, {"atoms": "Si2–O4", "group": "OH", "length_ang": 1.637, "bond_order": 0.77, "charge": -0.93, "hydrogen_bonds_accepted": 0, "angle_from_the_leaving_atom": 114}]}, {"point": "saddle 1", "what": "Between the two ends of its descents, Si2–F6 forms, H15 moves from F6 to O8 and H18 moves from O8 to O7.", "unstable_mode_per_cm": "330i", "that_mode_mostly_changes": ["O7–H18", "O8–H18"], "free_energy_at_25_C_kJ_per_mol": {"ωB97M-V": 56.2, "PBE0-D3(BJ)": 57.0, "r²SCAN-D4": 46.3, "LC-ωPBE-D3(BJ)": 60.5, "CCSD(T)": 68.6, "ωB97M-V in C-PCM": 70.4}, "energy_without_thermal_terms_by_ωB97M-V_kJ_per_mol": -5.4, "centre": "Si2", "centre's_charge": 1.55, "centre's_neighbours": [{"atoms": "Si2–Si5", "group": "SiH₃, which leaves", "length_ang": 2.347, "bond_order": 0.87, "charge": 0.27}, {"atoms": "Si2–O1", "group": "OH", "length_ang": 1.729, "bond_order": 0.62, "charge": -0.96, "hydrogen_bonds_accepted": 0, "angle_from_the_leaving_atom": 95}, {"atoms": "Si2–O3", "group": "OH", "length_ang": 1.681, "bond_order": 0.71, "charge": -0.92, "hydrogen_bonds_accepted": 0, "angle_from_the_leaving_atom": 124}, {"atoms": "Si2–O4", "group": "OH", "length_ang": 1.707, "bond_order": 0.64, "charge": -0.87, "hydrogen_bonds_accepted": 1, "angle_from_the_leaving_atom": 119}, {"atoms": "Si2–F6", "group": "F", "length_ang": 1.882, "bond_order": 0.35, "charge": -0.63, "hydrogen_bonds_accepted": 1, "angle_from_the_leaving_atom": 84}], "other_changing_bonds": [{"atoms": "F6–H15", "length_ang": 1.522, "bond_order": 0.15}, {"atoms": "O7–H18", "length_ang": 1.267, "bond_order": 0.37}, {"atoms": "O8–H18", "length_ang": 1.157, "bond_order": 0.47}]}, {"point": "intermediate 1", "what": "an adduct", "molecules": "Si₂H₆O₃F⁻ + H₃O⁺ + H₂O", "free_energy_at_25_C_kJ_per_mol": {"ωB97M-V": 50.9, "PBE0-D3(BJ)": 50.4, "r²SCAN-D4": 40.4, "LC-ωPBE-D3(BJ)": 54.2, "CCSD(T)": 62.3, "ωB97M-V in C-PCM": 60.2}, "energy_without_thermal_terms_by_ωB97M-V_kJ_per_mol": -16.0, "centre": "Si2", "centre's_charge": 1.57, "centre's_neighbours": [{"atoms": "Si2–Si5", "group": "SiH₃, which leaves", "length_ang": 2.353, "bond_order": 0.86, "charge": 0.26}, {"atoms": "Si2–O1", "group": "OH", "length_ang": 1.758, "bond_order": 0.56, "charge": -0.9, "hydrogen_bonds_accepted": 1, "angle_from_the_leaving_atom": 93}, {"atoms": "Si2–O3", "group": "OH", "length_ang": 1.723, "bond_order": 0.61, "charge": -0.84, "hydrogen_bonds_accepted": 1, "angle_from_the_leaving_atom": 119}, {"atoms": "Si2–O4", "group": "OH", "length_ang": 1.684, "bond_order": 0.71, "charge": -0.92, "hydrogen_bonds_accepted": 0, "angle_from_the_leaving_atom": 125}, {"atoms": "Si2–F6", "group": "F", "length_ang": 1.777, "bond_order": 0.44, "charge": -0.67, "hydrogen_bonds_accepted": 0, "angle_from_the_leaving_atom": 86}]}, {"point": "saddle 2", "what": "Between the two ends of its descents, Si2–Si5 breaks, H9 moves from O1 to Si5 and H18 moves from O8 to O1.", "unstable_mode_per_cm": "101i", "that_mode_mostly_changes": ["Si5–H9", "Si2–Si5"], "free_energy_at_25_C_kJ_per_mol": {"ωB97M-V": 83.1, "PBE0-D3(BJ)": 85.4, "r²SCAN-D4": 77.2, "LC-ωPBE-D3(BJ)": 105.2, "CCSD(T)": 95.5, "ωB97M-V in C-PCM": 96.6}, "energy_without_thermal_terms_by_ωB97M-V_kJ_per_mol": 28.5, "centre": "Si2", "centre's_charge": 1.96, "centre's_neighbours": [{"atoms": "Si2–Si5", "group": "SiH₃, which leaves", "length_ang": 3.402, "bond_order": 0.14, "charge": -0.3}, {"atoms": "Si2–O1", "group": "OH", "length_ang": 1.654, "bond_order": 0.69, "charge": -0.87, "hydrogen_bonds_accepted": 1, "angle_from_the_leaving_atom": 75}, {"atoms": "Si2–O3", "group": "OH", "length_ang": 1.643, "bond_order": 0.73, "charge": -0.88, "hydrogen_bonds_accepted": 1, "angle_from_the_leaving_atom": 80}, {"atoms": "Si2–O4", "group": "OH", "length_ang": 1.625, "bond_order": 0.78, "charge": -0.9, "hydrogen_bonds_accepted": 0, "angle_from_the_leaving_atom": 80}, {"atoms": "Si2–F6", "group": "F", "length_ang": 1.609, "bond_order": 0.61, "charge": -0.59, "hydrogen_bonds_accepted": 0, "angle_from_the_leaving_atom": 176}], "other_changing_bonds": [{"atoms": "Si5–H9", "length_ang": 2.577, "bond_order": 0.07}]}, {"point": "the products' complex", "molecules": "SiH₃O₃F + SiH₄ + 2 H₂O", "free_energy_at_25_C_kJ_per_mol": {"ωB97M-V": -120.7, "PBE0-D3(BJ)": -100.0, "r²SCAN-D4": -116.7, "LC-ωPBE-D3(BJ)": -103.8, "CCSD(T)": -118.0, "ωB97M-V in C-PCM": -117.4}, "energy_without_thermal_terms_by_ωB97M-V_kJ_per_mol": -168.9, "centre": "Si2", "centre's_charge": 2.0, "centre's_neighbours": [{"atoms": "Si2–Si5", "group": "SiH₄, which leaves", "length_ang": 4.063, "bond_order": 0, "charge": 0.57}, {"atoms": "Si2–O1", "group": "OH", "length_ang": 1.618, "bond_order": 0.78, "charge": -0.93, "hydrogen_bonds_accepted": 0}, {"atoms": "Si2–O3", "group": "OH", "length_ang": 1.615, "bond_order": 0.8, "charge": -0.94, "hydrogen_bonds_accepted": 0}, {"atoms": "Si2–O4", "group": "OH", "length_ang": 1.629, "bond_order": 0.76, "charge": -0.92, "hydrogen_bonds_accepted": 0}, {"atoms": "Si2–F6", "group": "F", "length_ang": 1.615, "bond_order": 0.61, "charge": -0.59, "hydrogen_bonds_accepted": 0}]}], "barrier": {"at_25_C_kJ_per_mol": {"ωB97M-V": 83.1, "PBE0-D3(BJ)": 85.4, "r²SCAN-D4": 77.2, "LC-ωPBE-D3(BJ)": 105.2, "CCSD(T)": 95.5, "ωB97M-V in C-PCM": 96.6}, "range_over_the_methods_kJ_per_mol": 28.0, "that_range_as_percent_of_ωB97M-V's_barrier": 34, "by_ωB97M-V_it_runs": "from the separate reactants to saddle 2", "its_parts_by_ωB97M-V_kJ_per_mol": {"energy_in_a_vacuum": 55.8, "the_continuum": -27.4, "zero_point_energy": 5.7, "thermal_enthalpy": -1.8, "minus_T_times_entropy": 50.7}, "the_same_rise_by_the_structures'_B3LYP-D4_kJ_per_mol": 106.7}, "rates": [{"celsius": 25, "barrier_by_ωB97M-V_kJ_per_mol": 83.1, "log10_of_the_rate_per_second_with_1_mol_per_L_of_etchant": {"ωB97M-V": -1.8, "PBE0-D3(BJ)": -2.2, "r²SCAN-D4": -0.7, "LC-ωPBE-D3(BJ)": -5.6, "CCSD(T)": -3.9, "ωB97M-V in C-PCM": -4.1}, "log10_of_the_dilute_rate_constant_from_the_separate_reactants_by_ωB97M-V_L_per_mol_s": -1.8}, {"celsius": 80, "barrier_by_ωB97M-V_kJ_per_mol": 93.1, "log10_of_the_rate_per_second_with_1_mol_per_L_of_etchant": {"ωB97M-V": -0.9, "PBE0-D3(BJ)": -1.2, "r²SCAN-D4": 0.0, "LC-ωPBE-D3(BJ)": -4.2, "CCSD(T)": -2.7, "ωB97M-V in C-PCM": -2.9}}], "other_minima": [{"point": "intermediate 2", "what": "an adduct", "molecules": "Si₂H₇O₃F + 2 H₂O", "free_energy_at_25_C_kJ_per_mol": {"ωB97M-V": 20.0, "PBE0-D3(BJ)": 24.4, "r²SCAN-D4": 17.8, "LC-ωPBE-D3(BJ)": 25.8, "CCSD(T)": 26.1, "ωB97M-V in C-PCM": 23.4}, "energy_without_thermal_terms_by_ωB97M-V_kJ_per_mol": -45.0, "centre": "Si2", "centre's_charge": 1.56, "centre's_neighbours": [{"atoms": "Si2–Si5", "group": "SiH₃, which leaves", "length_ang": 2.345, "bond_order": 0.89, "charge": 0.29}, {"atoms": "Si2–O1", "group": "OH₂", "length_ang": 1.973, "bond_order": 0.35, "charge": -0.72, "hydrogen_bonds_accepted": 0, "angle_from_the_leaving_atom": 90}, {"atoms": "Si2–O3", "group": "OH", "length_ang": 1.681, "bond_order": 0.69, "charge": -0.88, "hydrogen_bonds_accepted": 1, "angle_from_the_leaving_atom": 120}, {"atoms": "Si2–O4", "group": "OH", "length_ang": 1.667, "bond_order": 0.73, "charge": -0.91, "hydrogen_bonds_accepted": 0, "angle_from_the_leaving_atom": 122}, {"atoms": "Si2–F6", "group": "F", "length_ang": 1.713, "bond_order": 0.5, "charge": -0.64, "hydrogen_bonds_accepted": 0, "angle_from_the_leaving_atom": 91}]}], "net_reaction": {"about": "That bond's reaction with the neutral reagent, between separate molecules in the continuum with no explicit water, each at 1 mol/L but for water, which is pure. Against eight measured equilibria, ωB97M-V's net reactions are 28 kJ/mol (109%) too favourable for the four in which HF replaces a borate's OH, and 6 (47%) off on average for the rest. Against the NBS tables (Wagman et al., J. Phys. Chem. Ref. Data 11, Suppl. 2, 1982), ωB97M-V in SMD hydrates a lone HF 14 kJ/mol (43%) too weakly, and a water 4 kJ/mol (16%) too strongly, which by itself makes the side with HF too high.", "smiles": "F + O[Si](O)(O)[SiH3] >> O[Si](O)(O)F + [SiH4]", "free_energy_at_25_C_kJ_per_mol": {"ωB97M-V": -163.8, "PBE0-D3(BJ)": -142.8, "r²SCAN-D4": -160.7, "LC-ωPBE-D3(BJ)": -148.9, "CCSD(T)": -160.9, "ωB97M-V in C-PCM": -165.5}, "energy_without_thermal_terms_by_ωB97M-V_kJ_per_mol": -155.5}, "other_saddles_or_held_points": {"about": "These are the structures' own B3LYP-D4 energies, with no thermal terms, above the reactants' complex. None is on the paths above.", "list": [{"between": ["intermediate 2", "intermediate 1"], "is_a_saddle": true, "energy_kJ_per_mol": 31.4, "changing_bonds_ang": ["O–H 1.56", "O–H 1.02", "O–H 1.27", "O–H 1.16"]}, {"between": ["intermediate 1", "an intermediate with the bond broken and a new group on the centre"], "is_a_saddle": true, "energy_kJ_per_mol": 93.9, "changing_bonds_ang": ["Si–Si 3.20"]}, {"between": ["the products' complex", "intermediate 2"], "is_a_saddle": true, "energy_kJ_per_mol": 96.6, "changing_bonds_ang": ["Si–Si 3.17", "O–H 1.53", "Si–H 2.64", "O–H 1.41", "O–H 1.03", "O–H 1.07"]}]}, "starts_in_the_search": 8682, "series": ["Si–SiH₃, with OH or SiH₃ on the centre, in which what changes is the number of SiH₃ groups on the centre", "Si–SiH₃, with H or OH on the centre, in which what changes is the number of OH groups on the centre", "Si–SiH₃, with OH or F on the centre, in which what changes is the number of F groups on the centre", "M(OH)₃–M′H₃, in which what changes is the elements M and M′", "Si(OH)₃ bound to a larger piece of Si or SiGe, in which what changes is the group that leaves", "Si(OH)₃ bound to a substituted Si, in which what changes is the group that leaves", "Si(OH)₃ bound to a dopant, in which what changes is the group that leaves", "Si(OH)₃–SiH₃ with each etchant"], "structures_ang": {"the separate cluster": ["O -1.732 -1.015 0.006", "Si -0.203 -0.495 -0.323", "O 0.936 -1.598 0.124", "O -0.298 -0.325 -1.960", "Si 0.374 1.481 0.791", "H -1.951 -1.254 0.920", "H 0.886 -2.505 -0.220", "H 0.492 -0.037 -2.441", "H 0.319 1.281 2.263", "H -0.574 2.564 0.421", "H 1.750 1.904 0.418"], "the reactants' complex": ["O 0.984 -0.351 -1.468", "Si 0.826 1.172 -0.827", "O 1.880 2.222 -1.536", "O -0.617 1.847 -1.206", "Si 1.172 0.919 1.476", "F -2.812 0.489 -0.476", "O -2.238 -1.378 0.906", "O -0.127 -2.552 -0.198", "H 0.905 -0.471 -2.429", "H 2.830 2.041 -1.469", "H -1.439 1.370 -0.948", "H 1.197 2.259 2.119", "H 0.080 0.119 2.087", "H 2.468 0.240 1.740", "H -2.560 -0.322 0.131", "H -1.430 -1.838 0.528", "H -1.967 -1.054 1.780", "H 0.510 -2.893 0.449", "H 0.339 -1.818 -0.658"], "saddle 1": ["O 1.818 1.121 1.860", "Si 0.963 0.877 0.377", "O 1.506 2.315 -0.304", "O -0.601 0.938 1.058", "Si 1.922 -1.222 -0.049", "F 0.084 0.570 -1.257", "O -2.652 -0.585 0.473", "O -1.777 -1.065 -1.725", "H 1.792 2.025 2.209", "H 1.154 2.478 -1.191", "H -0.568 1.079 2.017", "H 2.793 -1.751 1.040", "H 0.872 -2.252 -0.297", "H 2.760 -1.176 -1.282", "H -0.973 -0.455 -1.645", "H -3.463 -0.052 0.431", "H -1.908 0.038 0.757", "H -2.281 -0.906 -0.695", "H -1.439 -1.976 -1.778"], "intermediate 1": ["O -0.283 0.762 -1.177", "Si 0.228 1.205 0.446", "O 1.564 0.119 0.376", "O 0.544 2.786 -0.039", "Si -1.793 0.470 1.401", "F 0.729 1.616 2.100", "O -0.745 -1.746 -1.823", "O 1.396 -2.169 -0.635", "H 0.296 1.090 -1.884", "H 1.525 -1.212 -0.213", "H 0.887 3.341 0.676", "H -2.496 1.595 2.084", "H -2.774 -0.128 0.449", "H -1.542 -0.560 2.452", "H 2.094 0.114 1.189", "H -1.518 -2.094 -1.351", "H -0.704 -0.763 -1.608", "H 0.478 -2.105 -1.170", "H 2.115 -2.320 -1.274"], "saddle 2": ["O -0.383 -1.311 0.471", "Si 0.150 -0.079 1.436", "O 0.183 1.382 0.685", "O 1.360 -0.418 2.467", "Si 2.669 -0.610 -0.789", "F -1.106 0.116 2.422", "O -2.102 1.710 -0.955", "O -2.471 -0.740 -1.024", "H 0.355 -1.543 -0.142", "H -1.320 1.780 -0.359", "H 2.206 -0.640 2.040", "H 2.713 -1.440 -2.063", "H 2.984 0.743 -1.415", "H 4.063 -0.933 -0.273", "H -2.813 2.208 -0.519", "H 0.925 1.513 0.070", "H -3.307 -1.002 -0.595", "H -1.710 -1.072 -0.443", "H -2.396 0.336 -1.014"], "the products' complex": ["O -0.260 -0.930 -1.295", "Si -0.403 -2.042 -0.129", "O -0.665 -1.434 1.344", "O 0.869 -3.059 -0.139", "Si 2.337 0.953 0.056", "F -1.622 -3.031 -0.507", "O -1.822 0.943 1.574", "O -1.493 1.469 -1.130", "H -2.292 1.586 -1.669", "H -1.098 -0.538 1.461", "H 1.746 -2.701 0.070", "H 1.101 1.404 0.737", "H 3.497 1.706 0.597", "H 2.229 1.202 -1.401", "H -1.286 1.551 2.106", "H -1.741 1.271 0.650", "H 2.546 -0.495 0.303", "H -0.734 -0.061 -1.254", "H -0.909 2.205 -1.374"], "intermediate 2": ["O -0.284 0.827 -1.280", "Si 0.291 1.255 0.558", "O 1.622 0.266 0.282", "O 0.373 2.812 -0.034", "Si -1.698 0.326 1.382", "F 0.793 1.689 2.137", "O -0.739 -1.653 -1.877", "O 1.336 -2.428 -0.326", "H 0.270 1.198 -1.988", "H 1.524 -1.484 -0.111", "H 0.672 3.461 0.619", "H -2.488 1.392 2.058", "H -2.569 -0.302 0.353", "H -1.380 -0.708 2.404", "H 2.254 0.270 1.018", "H -1.578 -1.958 -1.497", "H -0.479 -0.142 -1.528", "H -0.027 -2.088 -1.338", "H 2.106 -2.732 -0.831"]}, "run_times": ["search by a learned potential (OrbMol-v2) plus a model of solvation, 3 runs (8 to 19 atoms): 36 to 949 s each on 16 vCPUs (AMD EPYC, Intel Xeon).", "convergence of saddles, with the descents to their ends, by B3LYP-D4 in C-PCM water, in PySCF, 7 runs (19 atoms): 169 to 758 s each on 8 vCPUs (AMD EPYC, Intel Xeon).", "relaxation of the lowest candidates by B3LYP-D4 in C-PCM water, in PySCF, 4 runs (19 atoms): 184 to 296 s each on 8 vCPUs (AMD EPYC, Intel Xeon).", "vibrations by B3LYP-D4 in C-PCM water, in PySCF, 6 runs (19 atoms): 215 to 699 s each on 16 vCPUs (AMD EPYC, Intel Xeon).", "def2-TZVPD single points in PySCF, in four functionals in SMD water, and in ωB97M-V also in C-PCM and a vacuum, 15 runs (2 to 19 atoms): 11 to 523 s each on 4 vCPUs (AMD EPYC, Intel Xeon).", "relaxation of the lowest candidates by B3LYP-D4 in C-PCM water, in PySCF, 5 runs (2 to 11 atoms): 12 to 99 s each on 4 vCPUs (AMD EPYC).", "vibrations by B3LYP-D4 in C-PCM water, in PySCF, 5 runs (2 to 11 atoms): 7 to 167 s each on 4 vCPUs (AMD EPYC).", "search by a learned potential (OrbMol-v2) plus a model of solvation, 3 runs (2 to 8 atoms): 11 to 142 s each on 4 vCPUs (AMD EPYC)."]}